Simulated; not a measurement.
{"formula": "GaV4S8", "space_group": "F-43m", "property": "a first look at the mean thermal expansion and, from orthorhombic up, each axis's", "method": {"name": "quasi-harmonic phonons in a learned potential, starting from the crystal as relaxed in r²SCAN", "program": "the learned potential PET-OMat", "settings": {"potential": "PET-OMat"}, "run_in": "PET-OMat", "by_quantity": ["bulk modulus: PET-OMat, Reuss's bound at 300 K, on a structure that the potential relaxed and DFT didn't", "Grüneisen parameter, linear thermal expansion: PET-OMat, quasi-harmonic to first order, on a structure that the potential relaxed and DFT didn't, at 300 K", "heat capacity: PET-OMat, quasi-harmonic to first order, at constant pressure, on a structure that the potential relaxed and DFT didn't, at 300 K", "mean linear thermal expansion: PET-OMat, quasi-harmonic to first order, on a structure that the potential relaxed and DFT didn't"], "in_general": "The potential, not DFT, relaxes the crystal, whose phonons are calculated with it pulled and pushed. Grüneisen's relation gives the expansion, at the volume of 0 K. A potential's phonons can change erratically with strain. Which axis expands most is often wrong. The potential gives the forces and stresses. Our own scripts relax the crystal and take its compliance and force constants by finite differences, phonopy interpolates those, and the scripts sum over the modes.", "caveats": ["The ground state's runs didn't search the filling of the open d or f shell, so a state of lower energy, perhaps with a gap, may have been missed.", "This first-order formula was chosen here over the full quasi-harmonic one because it matched measured expansions better, and this crystal may have been among those compared."]}, "notes": ["Thermal expansion, quasi-harmonic to first order, in the learned potential PET-OMat, which learned PBE. The potential itself relaxed the crystal, to 17.66 Å³ per atom, and every value here is for that structure, which DFT didn't relax. The phonons are on a dense mesh, with the crystal pulled and pushed a little. It leaves out electrons, spins, defects, melting and other changes of phase, and any anharmonicity beyond the modes' shift with strain. PET-OMat takes no spins as input, and learned mostly from parallel ones."], "values": {"mean_linear_thermal_expansion_at_300_K_by_a_learned_potential_in_10⁻⁶/K": 7.6, "mean_linear_thermal_expansion_from_300_to_1000_K_by_a_learned_potential_in_10⁻⁶/K": 8.6, "mean_Grüneisen_parameter_at_300_K_by_a_learned_potential": 0.69, "thermal_pressure_coefficient_at_300_K_by_a_learned_potential_in_MPa/K": 1.42, "Reuss_bulk_modulus_at_300_K_by_a_learned_potential_in_GPa": "61.1 (and 64.4 at 0 K without vibrations)", "heat_capacity_at_constant_pressure_at_300_K_by_a_learned_potential_in_J/(K·mol_of_atoms)": 22.1, "thermal_expansion_along_a_at_300_K_by_a_learned_potential_in_10⁻⁶/K": 7.6, "thermal_expansion_along_b_at_300_K_by_a_learned_potential_in_10⁻⁶/K": 7.6, "thermal_expansion_along_c_at_300_K_by_a_learned_potential_in_10⁻⁶/K": 7.6}, "structure": {"cell": {"a": 9.703}, "sites": [["Ga", "4a", 0, 0, 0], ["V", "16e", 0.3938, 0.3938, 0.3938], ["S", "16e", 0.1357, 0.1357, 0.1357], ["S", "16e", 0.6284, 0.6284, 0.6284]], "relaxed_in": "r²SCAN", "starting_structure": "a measured one from the Crystallography Open Database"}, "notes_on_the_results": {"notes": ["At 300 K the mean linear coefficient is 7.6 × 10⁻⁶/K. The mean coefficient is 2.6 at 100 K, 6.3 at 200 K, 8.2 at 400 K, 8.5 at 500 K, 8.7 at 700 K, 8.9 at 1000 K and 8.9 at 1300 K, and averages 8.6 from 300 to 1000 K. The modes and the stiffness are kept as at 0 K, so a real crystal's coefficient usually rises further when hot.", "At 300 K the coefficient is the mean Grüneisen parameter, 0.69, times the heat capacity, 2.05 J/(K cm³), over three times the bulk modulus, 62.4 GPa by Reuss's bound, all at the volume that zero-point motion gives at 0 K. The first two multiply to the thermal pressure coefficient, by which the pressure rises at fixed volume: 1.42 MPa/K.", "The lowest third of the modes, at 125 cm⁻¹ on average and with 43% of their kinetic energy on V, have a Grüneisen parameter of 0.11, and add 0.4 × 10⁻⁶/K to the mean coefficient. For the middle third (250 cm⁻¹, 77% on S) those are 1.02 and 3.7, and for the highest (356 cm⁻¹, 68% on S) 1.04 and 3.4.", "Zero-point motion changes the static crystal's volume by +0.57%, and warming to 300 K by a further +0.38%. That takes the bulk modulus from the static crystal's 64.4 GPa to 61.1. The heat capacity at 300 K is 22.0 J/(K·mol of atoms) at constant volume, and 22.1 at constant pressure."]}, "run_times": {"this_calculation": ["The learned potential PET-OMat, relaxation (13 atoms): 14 s on 4 vCPUs (AMD EPYC).", "The learned potential PET-OMat, relaxation, and quasi-harmonic phonons in supercells (13-atom unit cell): 73 s on 4 vCPUs (AMD EPYC).", "Together these used 5.8 vCPU-minutes."]}}